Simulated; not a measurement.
{"formula": "Hf3N4", "space_group": "C2/m", "property": "phonon spectrum", "method": {"name": "harmonic phonons by finite displacements in r²SCAN", "program": "The DFT code for the forces and phonopy 4.13 for the interpolation, with our own scripts for the force constants and sums", "known_error": "In our tests of r²SCAN on insulators without moments, the highest optical frequency at Γ, without any longitudinal shift, was typically 1.3% from the measured one (91 crystals) and the entropy at 298 K 1.2% (62), with nine in ten within about 6 and 4%, but one soft polar mode was 30% too low."}, "notes": ["The force constants are from frozen waves at 12 distinct wavevectors, on a superlattice that is at least 11 Å across.", "The LO–TO splitting is from Born charges and ε∞ found by perturbation theory with r²SCAN.", "The sums over the modes are given whether or not the crystal survives to each temperature, and leave out anharmonicity and thermal expansion.", "An instability between the calculated wavevectors could be missed, as could a weak one to a uniform strain.", "The Debye temperature is that of a Debye spectrum with the same mean frequency, and can lie far from the usual one, which rests on the sound waves.", "The dispersion's lines are in the reciprocal axes of the conventional cell, and run from Γ up to the wave that doubles the primitive cell. A point with * is interpolated, which is least sure for the lowest branches, and can make a real mode imaginary. At ζ = 0 the longitudinal modes have their shift for that direction.", "Wavevectors q are in the reciprocal axes of the conventional cell.", "The values leave out spin–orbit coupling.", "The remaining notes are on the crystal's structure and ground state.", "The gap in r²SCAN is typically 20 to 30% too narrow, by our tests."], "structure": {"cell": {"a": 10.579, "b": 3.201, "c": 5.631, "beta": 105.48}, "sites": [["Hf", "2a", 0, 0, 0], ["Hf", "4i", 0.2272, 0, 0.7262], ["N", "4i", 0.1547, 0, 0.3401], ["N", "4i", 0.3799, 0, 0.1098]], "relaxed_in": "r²SCAN", "starting_structure": "a calculated one from the Open Quantum Materials Database"}, "values": {"has_imaginary_modes": false, "highest_frequency_cm-1": 783, "optical_frequencies_at_gamma_cm-1": [84, 120, 126, 145, 219, 243, 258, 332, 356, 435, 476, 491, 495, 525, 538, 600, 671, 769], "frequencies_at_zone_boundary_cm-1": {"q = (1, 0, 1/2)": [53, 53, 97, 107, 111, 133, 178, 212, 214, 350, 376, 409, 416, 450, 458, 494, 556, 568, 674, 692, 767], "q = (0, 0, 1/2)": [63, 65, 87, 110, 124, 136, 165, 176, 250, 301, 316, 431, 458, 480, 483, 499, 549, 585, 670, 704, 780], "q = (1, 0, 0)": [66, 70, 86, 91, 121, 135, 144, 200, 262, 313, 372, 383, 388, 475, 517, 534, 549, 569, 624, 737, 750], "q = (1/2, 1/2, 1/2)": [81, 120, 121, 130, 141, 154, 194, 232, 260, 363, 380, 422, 481, 487, 507, 520, 556, 571, 596, 701, 756], "q = (1/2, 1/2, 0)": [86, 116, 131, 133, 160, 162, 208, 214, 240, 390, 400, 452, 457, 474, 507, 531, 532, 574, 672, 688, 725]}, "dispersion_cm-1": {"(ζ, 0, 0)": {"ζ = 0": [0, 0, 0, 84, 120, 126, 147, 243, 244, 258, 345, 435, 476, 491, 495, 502, 538, 600, 608, 714, 769], "ζ = 1/4*": [26, 28, 46, 84, 121, 124, 145, 237, 247, 268, 338, 440, 464, 474, 502, 511, 537, 597, 612, 715, 768], "ζ = 1/2*": [43, 52, 81, 89, 116, 121, 142, 225, 253, 298, 324, 434, 441, 462, 509, 523, 536, 589, 618, 720, 765], "ζ = 3/4*": [56, 73, 76, 103, 121, 126, 138, 210, 259, 314, 339, 404, 412, 471, 513, 536, 538, 578, 623, 729, 757], "ζ = 1": [66, 70, 86, 91, 121, 135, 144, 200, 262, 313, 372, 383, 388, 475, 517, 534, 549, 569, 624, 737, 750]}, "(0, ζ, 0)": {"ζ = 0": [0, 0, 0, 88, 120, 126, 145, 219, 243, 332, 356, 435, 476, 488, 491, 525, 538, 600, 652, 671, 769], "ζ = 1/4*": [68, 82, 118, 132, 135, 166, 183, 200, 224, 352, 400, 426, 479, 480, 519, 526, 559, 566, 666, 677, 747], "ζ = 1/2*": [88, 117, 122, 148, 152, 164, 198, 226, 237, 391, 400, 454, 465, 466, 504, 522, 543, 572, 675, 688, 725], "ζ = 3/4*": [90, 104, 117, 119, 132, 157, 192, 197, 237, 334, 387, 419, 438, 452, 524, 544, 562, 587, 625, 711, 736], "ζ = 1": [66, 70, 86, 91, 121, 135, 144, 200, 262, 313, 372, 383, 388, 475, 517, 534, 549, 569, 624, 737, 750]}, "(0, 0, ζ)": {"ζ = 0": [0, 0, 0, 84, 120, 126, 150, 222, 243, 258, 345, 435, 474, 476, 491, 495, 538, 600, 620, 755, 769], "ζ = 1/8*": [24, 25, 49, 85, 119, 124, 150, 219, 244, 263, 339, 436, 474, 475, 492, 492, 540, 595, 628, 746, 774], "ζ = 1/4*": [45, 46, 86, 92, 116, 123, 150, 210, 247, 277, 327, 435, 470, 475, 487, 496, 544, 589, 644, 730, 778], "ζ = 3/8*": [59, 60, 87, 112, 118, 133, 150, 194, 249, 294, 318, 432, 462, 478, 484, 498, 548, 586, 661, 713, 780], "ζ = 1/2": [63, 65, 87, 110, 124, 136, 165, 176, 250, 301, 316, 431, 458, 480, 483, 499, 549, 585, 670, 704, 780]}}, "density_of_states": {"bin_width_cm-1": 40, "percent_of_modes": [0, 3, 12, 13, 6, 7, 2, 0, 3, 6, 6, 7, 7, 7, 5, 2, 3, 4, 4, 1]}, "mean_frequency_cm-1": 364, "mean_frequency_by_element_cm-1": {"Hf": 154, "N": 521}, "debye_temperature_of_the_mean_frequency_K": 698, "widest_gap_cm-1": 0, "zero_point_energy_meV_per_atom": 67.6, "vibrational_free_energy_meV_per_atom": {"50 K": 67, "100 K": 66, "200 K": 56, "298 K": 38, "600 K": -50, "1000 K": -222}, "vibrational_entropy_J_per_K_mol_atoms": {"50 K": 1.6, "100 K": 5.6, "200 K": 13.4, "298 K": 20.2, "600 K": 35.0, "1000 K": 47.1}, "isochoric_heat_capacity_J_per_K_mol_atoms": {"50 K": 3.6, "100 K": 8.2, "200 K": 14.8, "298 K": 18.8, "600 K": 23.0, "1000 K": 24.2}, "isochoric_specific_heat_at_298_K_J_per_g_K": 0.222, "mean_on_site_force_constant_N_per_m": {"Hf": 309, "N": 238}, "rms_displacement_along_one_axis_at_298_K_Å": {"Hf": 0.056, "N": 0.062}, "rms_displacement_along_one_axis_at_0_K_Å": {"Hf": 0.027, "N": 0.05}, "rms_displacement_by_axis_at_298_K_Å": {"Hf": {"a": 0.058, "b": 0.055, "c": 0.055}, "N": {"a": 0.064, "b": 0.06, "c": 0.062}}}, "ground_state": {"method": "r²SCAN", "program": "dft", "energy_above_hull_meV_per_atom": 0, "magnetic_order": "none"}, "notes_on_the_results": {"notes": ["The optical frequencies at Γ are without the shift of the longitudinal modes, which takes none above the highest.", "The zone's boundary is listed only where a wave doubles the cell. The softest mode there has 95% of its kinetic energy on Hf. Hf moves furthest.", "The spectrum has no gap wider than 6 cm⁻¹."]}, "run_times": {"this_property": ["r²SCAN single point, 17 runs (7 atoms, 288 k-points): 22 to 38 s each on 4 vCPUs (AMD EPYC), summing to 8.1 min.", "r²SCAN single point, 100 runs: from 14 s (14 atoms, 144 k-points) to 98 s (42 atoms, 48 k-points) on 16 vCPUs (AMD EPYC), summing to 63 min.", "r²SCAN DFPT permittivity and Born charges with their ground state (7 atoms, 240 k-points, further k-points of its own for the field's response): 51 s on 16 vCPUs (AMD EPYC).", "phonopy, phonon spectrum and thermal properties from given force constants (7 atoms): 3 s on 4 vCPUs (AMD EPYC).", "phonopy, phonon density of states from given force constants (7 atoms): 3 s on 4 vCPUs (AMD EPYC).", "phonopy, phonon dispersion from given force constants (7 atoms): 2 s on 4 vCPUs (AMD EPYC).", "Together these used 18 vCPU-hours."]}}